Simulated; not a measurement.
{"formula": "HfSe2", "space_group": "P-3m1", "property": "band gap's change with temperature", "method": {"name": "the non-adiabatic theory of Allen, Heine and Cardona, with r²SCAN's electrons and harmonic phonons from displaced atoms in a supercell", "program": "VASP 6.6.1, with our DFT code for the Born charges, the electronic permittivity and the expansion's effect on the gap; UPET 0.3.1 for the learned potentials; phonopy 4.13.0 to test the phonons; and our own scripts for the force constants, the longest polar waves, Fröhlich's estimate and the expansion", "known_error": "In our tests on tetrahedral group IV, III–V and II–VI semiconductors, 12 slopes near 300 K were typically 12% off measurement, mostly too gentle, and 15 zero-point shifts 40% off (most against the values in Miglio et al., arXiv:2011.12765), mostly too large in size, but other crystals may err far more: in LiH the method missed nearly all of the gap's measured fall from 0 to 300 K."}, "notes": ["Each shift, and each change of the cell, is from the static crystal, whose atoms are at rest. A band edge's shift is positive upward in energy. The edges' wave vectors are the ground state's, and a real or warm crystal may order its valleys otherwise. Excitons, spin–orbit coupling and the phonons' anharmonicity are left out.", "The thermal expansion is by the quasi-harmonic approximation to first order, in the learned potential PET-OMAD, on a structure that the potential relaxed and DFT didn't. Its strains are put on the cell that is given, and DFT gives their effect on the gap.", "That expansion may be far off, as the learned potential that gives it has no dispersion, which layers, chains and molecules need.", "The phonons were calculated in one supercell, of 54 atoms and with one wave vector for its electrons, and interpolated to a mesh of 32×32×20, with a correction for longer polar waves.", "A broadening of the levels by 20 meV leaves the polar phonons' part of the slope unsure by about 20%, and usually too steep.", "With Hf, spin–orbit coupling can change an edge and its shift.", "The vibrations are calculated without rVV10, in the cell that was relaxed with it.", "In our tests on layered HfS₂ and MoSe₂, the gap's fall from 0 to 300 K at a fixed lattice was a fifth and a half of the measured one (PMC9502516 and PMC8978178), and the expansion made both misses larger.", "Fröhlich's binding, αħω, is what the field of the polar phonons alone would give a carrier at its band edge, and is only for comparison. Its mass is the square of the mean of √m over directions and over the edge's bands, a polar phonon's energy from the edge.", "The remaining notes are on the crystal's structure and ground state.", "With spin–orbit coupling a gap in r²SCAN+rVV10 is usually too narrow, so it needn't be nearer the real one than the gap without."], "caution": "Some of these results are doubtful; see the notes after them.", "structure": {"cell": {"a": 3.752, "c": 6.207}, "sites": [["Hf", "1a", 0, 0, 0], ["Se", "2d", "1/3", "2/3", 0.2511]], "relaxed_in": "r²SCAN+rVV10", "starting_structure": "a calculated one from the Materials Project"}, "values": {"slope_at_300_K_meV_per_K": null, "zero_point_shift_meV": null, "shift_at_300_K_meV": null, "change_from_0_to_300_K_meV": null, "band_gap_at_300_K_in_r²SCAN+rVV10_eV": null, "by_vibrations_at_a_fixed_lattice": {"slope_at_300_K_meV_per_K": -0.1, "zero_point_shift_meV": -54, "shift_at_300_K_meV": -62}, "valence_edge_at_a_fixed_lattice": {"at": "Γ", "slope_at_300_K_meV_per_K": 0.03, "zero_point_shift_meV": 26, "shift_at_300_K_meV": 25}, "conduction_edge_at_a_fixed_lattice": {"at": "L", "slope_at_300_K_meV_per_K": -0.07, "zero_point_shift_meV": -28, "shift_at_300_K_meV": -37}, "frohlich_coupling": {"hole": 1.3, "electron": 1.3}, "frohlich_binding_meV": {"hole": 30, "electron": 31}, "frohlich_mass_m_e": {"hole": 0.65, "electron": 0.66}, "mean_electronic_permittivity": 9.5, "mean_static_permittivity": 29.2, "mean_polar_phonon_meV": 24, "mean_phonon_meV": 18, "rms_displacement_along_one_axis_pm": {"Se": {"0 K": 4.1, "300 K": 9.4}, "Hf": {"0 K": 3.5, "300 K": 10.0}}}, "measured": ["Measured: electronic permittivity 7.25 (in the basal plane, FTIR micro-reflectance).", "Measured: electronic permittivity 8.05 (in the basal plane, infrared reflectivity).", "Measured: electronic permittivity 8.05 (CdI2 type, in the basal plane, 298 K, infrared reflectance).", "Measured: static permittivity 38.2 (in the basal plane, infrared reflectivity).", "Measured: static permittivity 38.2 (CdI2 type, in the basal plane, 298 K, infrared reflectance).", "Measured: static permittivity 38.2 (CdI2 type, in the basal plane, 298 K, from oscillator fit to reflectance, infrared reflectance)."], "ground_state": {"method": "r²SCAN+rVV10", "program": "our DFT code", "energy_above_hull_meV_per_atom": 0, "band_gap_eV": 0.79, "band_gap_with_spin_orbit_eV": 0.61, "magnetic_order": "none"}, "notes_on_the_results": {"notes": ["The expansion changes the volume by +0.62% at 0 K and +3.09% at 300 K, by which temperature it has changed a by +0.21% and c by +2.66%.", "That would move the gap by +12 meV at 0 K and +39 meV at 300 K, with a slope of +0.129 meV/K.", "With that expansion the gap's shifts at 0 and 300 K would be −41 and −23 meV, with a slope of +0.032 meV/K. Those totals are too unsure to be among the values, and the shifts at a fixed lattice aren't those of a real crystal.", "Halving that mesh moves the shifts at 0 and 300 K by 12 and 6 meV, and the slope by 0.09 meV/K, so they are rough.", "In VASP's runs for the vibrations, the gap between the wave vectors of the ground state's edges is 0.82 eV before any shift.", "The modes that slide and bend the layers are therefore rough, and so is the slope, which they feed.", "The remaining notes are on the crystal's structure and ground state.", "At its size, the gap in r²SCAN+rVV10 is typically 20 to 40% too narrow, by our tests, and can be under half the real one."]}, "run_times": {"this_property": ["Our DFT code, r²SCAN single point (3 atoms, 243 k-points): 3 s on 4 vCPUs (AMD EPYC).", "Our DFT code, r²SCAN DFPT permittivity and Born charges with their ground state (3 atoms, 243 k-points, 864-point k-mesh for the field's response in a reduced basis): 4.0 min on 4 vCPUs (Intel Xeon).", "The learned potential PET-OMAD, relaxation, and quasi-harmonic phonons in supercells (3-atom unit cell): 43 s on 4 vCPUs (AMD EPYC).", "Our DFT code, r²SCAN+rVV10 single point, 4 runs (3 atoms, 600 k-points): 6 to 7 s each on 4 vCPUs (Intel Xeon), summing to 27 s.", "Our DFT code, r²SCAN+rVV10 single point with band energies, 4 runs (3 atoms, 320 k-points, bands at 38 k-points): 6 s each on 4 vCPUs (AMD EPYC), summing to 24 s."]}}